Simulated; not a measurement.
{"formula": "Pt3In8Ga", "space_group": "Pm-3m", "property": "electric field gradients and quadrupole couplings", "method": {"name": "r²SCAN", "program": "dft", "known_error": "These runs use's own PAW data, which differ from the ground state's."}, "notes": ["The gradients are for atoms at rest. Vzz is the tensor's principal value of largest size. A coupling is the size of eQVzz/h, for the isotope's tabulated quadrupole moment Q (Stone, IAEA, INDC(NDS)-0833, 2021).", "Spin–orbit coupling is left out, which can move the gradients at and beside Pt and In. In our tests it moved some heavy elements' by next to nothing, and Bi's in Bi₂Se₃ by over half.", "We haven't compared a gradient at Pt with measurement, so the known error doesn't cover it."], "caution": "Some of these results are doubtful; see the notes after them.", "structure": {"cell": {"a": 6.447}, "sites": [["Pt", "3c", 0, 0.5, 0.5], ["In", "8g", 0.2545, 0.2545, 0.2545], ["Ga", "1a", 0, 0, 0]], "relaxed_in": "r²SCAN", "starting_structure": "a guess, made by putting other elements into another crystal's structure, and relaxing or resizing it with learned potentials"}, "values": {"sites": {"Pt": {"Vzz_1e21_V_per_m2": -2.05, "asymmetry": 0.0, "Vzz_axis": "along ⟨100⟩"}, "In": {"Vzz_1e21_V_per_m2": 5.61, "asymmetry": 0.0, "isotope": "115In", "quadrupole_coupling_size_MHz": 105, "highest_NQR_line_MHz": 17.5}, "Ga": {"Vzz_1e21_V_per_m2": 0.0}}}, "ground_state": {"method": "r²SCAN", "program": "dft", "energy_above_hull_meV_per_atom": 0, "magnetic_order": "none"}, "notes_on_the_results": {"notes": ["At Pt, a coarser mesh of k-points changes the gradient by 17%.", "Among the atoms of Pt, Vzz lies along 3 different directions.", "By Löwdin's projections in the DFT code, Pt's d orbitals hold 9.11 electrons, and dxy + dx²−y² − (dxz + dyz)/2 − dz² is −0.02, with z along the axis of Vzz. These counts move charge from anions to cations, so they compare only between sites with like neighbours, and to about 0.03 electron. A positive imbalance makes Vzz more positive, but uneven p orbitals, which aren't counted, often outweigh it.", "The gradient at Pt is what is left of large parts that cancel.", "At In, a coarser mesh of k-points may change the gradient by up to a quarter, or by 0.04 × 10²¹ V/m² where it is small."]}, "run_times": {"this_property": ["r²SCAN single point with electric field gradients (12 atoms, 686 k-points): 36 s on 4 vCPUs (Intel Xeon).", "r²SCAN single point with electric field gradients on a coarser k-mesh as a check (12 atoms, 500 k-points): 16 s on 4 vCPUs (Intel Xeon).", "r²SCAN single point (12 atoms, 500 k-points): 20 s on 4 vCPUs (AMD EPYC).", "Together these used 4.8 vCPU-minutes."]}}